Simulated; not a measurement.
{"formula": "IrSbAs", "space_group": "P2_1/c", "property": "Seebeck coefficient against doping and temperature", "of": {"carriers": "holes"}, "method": {"name": "Boltzmann equation at a constant relaxation time, on r²SCAN's bands with spin–orbit coupling", "program": "The DFT code and BoltzTraP2 26.3.1", "known_error": "In our tests on 18 doped crystals with gaps under 1 eV in r²SCAN, it missed 76 measured coefficients by 24 μV/K in the median, and nine in ten by under 100."}, "notes": ["BoltzTraP2 interpolated the bands from 583 k-points that symmetry leaves distinct, and misses further points near the edges by about 1 meV.", "Each mass is that of one parabolic band with as many holes and the same conductivity or Seebeck coefficient. Those are of the holes alone, and count the undoped crystal's own among them.", "The values without an axis are for grains of all orientations side by side. In so low a symmetry the axes are the conductivity's principal ones, which are found anew at each doping and temperature.", "While one sign of carrier conducts, the coefficient depends on how the relaxation time changes with energy, and not on its length. The second set of values has scattering in proportion to the density of states, which in doped crystals missed measurements by more, nearly always falling short, and sometimes had the wrong sign.", "The highest power factor is sought among the dopings of 10¹⁷ to 10²¹ per cm³ that give the coefficient the carriers' own sign, and leave the Fermi level within 0.5 eV of the gap.", "Doping only moves the Fermi level in the static crystal's bands, which is crude at 10²¹ per cm³. Phonon drag and polarons are left out, and whether the crystal can be so doped or so heated isn't calculated."], "caution": "Some of these results are doubtful; see the notes after them.", "structure": {"cell": {"a": 6.383, "b": 6.344, "c": 6.442, "beta": 113.64}, "sites": [["Ir", "4e", 0.2153, 0.008, 0.204], ["Sb", "4e", 0.3459, 0.6276, 0.1301], ["As", "4e", 0.1524, 0.136, 0.8226]], "relaxed_in": "r²SCAN", "starting_structure": "a calculated one from the Alexandria database"}, "values": {"net_doping_per_cm3": [1e+18, 1e+19, 1e+20, 1e+21], "seebeck_coefficient_microvolt_per_K": {"300 K": [538, 342, 168, 58], "600 K": [652, 454, 264, 109], "900 K": [427, 510, 323, 147]}, "seebeck_coefficient_with_scattering_by_density_of_states_microvolt_per_K": {"300 K": [462, 268, 99, 4], "600 K": [564, 367, 178, 33], "900 K": [263, 420, 237, 68]}, "seebeck_coefficient_by_axis_microvolt_per_K": {"best conducting": {"300 K": [532, 336, 163, 51], "600 K": [643, 445, 255, 99], "900 K": [479, 501, 312, 136]}, "second": {"300 K": [540, 344, 169, 65], "600 K": [657, 460, 270, 114], "900 K": [404, 515, 329, 151]}, "third": {"300 K": [563, 366, 182, 67], "600 K": [674, 477, 284, 126], "900 K": [326, 529, 346, 168]}}, "conductivity_over_relaxation_time_1e18_per_ohm_m_s": {"300 K": [0.066, 0.66, 6.4, 48], "600 K": [0.056, 0.55, 5.4, 42], "900 K": [0.082, 0.44, 4.3, 35]}, "conductivity_over_relaxation_time_by_axis_1e18_per_ohm_m_s": {"best conducting": {"300 K": [0.11, 1.1, 11, 75], "600 K": [0.091, 0.9, 8.7, 63], "900 K": [0.12, 0.69, 6.6, 52]}, "second": {"300 K": [0.059, 0.59, 5.7, 47], "600 K": [0.051, 0.51, 5.0, 41], "900 K": [0.08, 0.42, 4.1, 34]}, "third": {"300 K": [0.024, 0.25, 2.6, 23], "600 K": [0.024, 0.24, 2.4, 21], "900 K": [0.044, 0.22, 2.1, 19]}}, "undoped_seebeck_coefficient_microvolt_per_K": {"600 K": 253, "900 K": 184}, "undoped_seebeck_coefficient_with_scattering_by_density_of_states_microvolt_per_K": {"600 K": -174, "900 K": 17}, "undoped_seebeck_coefficient_by_axis_microvolt_per_K": {"best conducting": {"600 K": 410, "900 K": 283}, "second": {"600 K": 143, "900 K": 145}, "third": {"600 K": 35, "900 K": 18}}, "undoped_conductivity_over_relaxation_time_1e18_per_ohm_m_s": {"600 K": 0.0016, "900 K": 0.064}, "undoped_conductivity_over_relaxation_time_by_axis_1e18_per_ohm_m_s": {"best conducting": {"600 K": 0.0023, "900 K": 0.09}, "second": {"600 K": 0.0016, "900 K": 0.064}, "third": {"600 K": 0.00085, "900 K": 0.038}}, "undoped_carriers_of_each_sign_per_cm3": {"600 K": 1.8e+16, "900 K": 9.3e+17}, "fermi_level_below_the_valence_band_top_eV": {"300 K": [-0.09, -0.03, 0.05, 0.19], "600 K": [-0.25, -0.13, -0.01, 0.17], "900 K": [-0.42, -0.27, -0.09, 0.13]}, "conductivity_mass_in_electron_masses": {"300 K": [0.43, 0.43, 0.44, 0.58], "600 K": [0.51, 0.51, 0.53, 0.68], "900 K": [0.64, 0.64, 0.66, 0.81]}, "seebeck_mass_in_electron_masses": {"300 K": [1.4, 1.4, 1.6, 2.0], "600 K": [1.7, 1.7, 1.8, 2.0], "900 K": [1.9, 1.9, 1.9, 2.0]}, "highest_power_factor_over_relaxation_time_1e10_W_per_m_K2_s": {"300 K": 20, "600 K": 53, "900 K": 76}, "doping_at_that_power_factor_per_cm3": {"300 K": 3e+20, "600 K": 5e+20, "900 K": 8e+20}, "seebeck_coefficient_at_that_power_factor_microvolt_per_K": {"300 K": 104, "600 K": 147, "900 K": 165}, "gap_of_these_bands_eV": 0.89}, "ground_state": {"method": "r²SCAN", "program": "dft", "energy_above_hull_meV_per_atom": 0, "magnetic_order": "none"}, "notes_on_the_results": {"notes": ["The undoped crystal's own electrons and holes change the coefficient by 10 μV/K or more up to 10¹⁸ per cm³ at 900 K, and the second set's often at heavier doping and lower temperature too. Those values hang on the gap, and on giving electrons and holes the same relaxation time. r²SCAN usually makes a gap too narrow. HSE06 gives these bands a gap of 1.22 eV.", "The bands have a gap of 0.89 eV, against a gap of 0.96 eV without spin–orbit coupling.", "Within 0.3 eV of their top, the valence bands have maxima at a point near k = (0.6, 0, −0.3) (2 valleys), at a point near k = (0.38, 0.5, −0.57) (2 valleys, 0.02 eV lower), at the zone-boundary point k = (0.5, 0, 0) (one valley, 0.08 eV lower), at a point near k = (0.4, 0.5, −0.58) (2 valleys, 0.13 eV lower) and further off at other points. Here k is in the reciprocal axes of the conventional cell. Valleys with a barrier of under 15 meV between them count as one.", "The undoped values hang on the gap, and the coefficient above all on the assumption that electrons and holes have the same relaxation time. At 600 K the two sets disagree even in its sign, so the bands alone don't settle it. At 600 K they hold only for a perfect crystal, since a real one's defects can outnumber so few carriers. At 300 K the gap is too wide for the sums to give them.", "The remaining notes are on the crystal's structure and ground state.", "Without spin–orbit coupling, a narrow gap in r²SCAN of a compound of Sb, Te, Hg or Tl can be too wide as well as too narrow."]}, "run_times": {"this_property": ["r²SCAN+SOC single point with band energies, 5 runs (12 atoms, 72 k-points): from 41 s (bands at 60 k-points) to 65 s (bands at 135 k-points) on 16 vCPUs (Intel Xeon), summing to 4.5 min.", "BoltzTraP2, band interpolation and Boltzmann transport (12 atoms, 10 bands, 583 irreducible k-points): 6 s on 4 vCPUs (AMD EPYC).", "BoltzTraP2, band interpolation and search for valleys (12 atoms, 10 bands, 583 irreducible k-points): 4 s on 4 vCPUs (AMD EPYC).", "Together these used 72 vCPU-minutes."]}}